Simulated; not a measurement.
{"formula": "Cu2NiIrO6", "space_group": "P1", "property": "magnetic ground state among collinear orders", "method": {"name": "r²SCAN+U (U = 3 eV on Cu and 2.4 eV on Ni)", "program": "dft", "known_error": "On oxides and halides with a U in our tests, it told rightly whether a magnet has a net moment or is an antiferromagnet in 158 of 184, missed measured ordered moments by 0.3 μB on average, and gave an order to 10 of 11 that really have none. Its competing phases and elements may have used any of our builds. Put on one zero, their energies agreed within 0.13 meV per atom in nine of ten, but about one magnetic run in fifty ended in another state."}, "notes": ["The moments are spins alone, and a site's is that within a sphere whose radius is about 0.4 of its atom's shortest bond. That holds only a third to three quarters of a 4d or 5d ion's spin.", "A label such as Cu2 counts that element's sites, in the structure's order.", "The values with spin–orbit coupling rest on a further run, with no atom moved and the spins started along c. All the others leave it out.", "The ground state's two gaps alone don't show whether spin–orbit coupling has inverted the bands.", "With spin–orbit coupling a gap in r²SCAN+U is usually too narrow, unless the bands are inverted, so it needn't be nearer the real one than the gap without.", "The magnetic orders were compared without spin–orbit coupling, which is strong on Ir, and can change which is lowest.", "Where Cu is beyond divalent, the gap and the moments can be false: r²SCAN with a U gave both to LaCuO₃, whose films are paramagnetic metals (Wang et al., arXiv:2504.07369, 2025).", "With a U, an order of the d orbitals can distort a crystal far more than it really does."], "caution": "Some of these results are doubtful; see the notes after them.", "values": {"magnetic_order": "antiferromagnetic", "kind_of_order_is_decided_in_this_method": true, "net_moment_μB_per_formula_unit": 0.0, "site_moments_μB": {"Cu2": [0.7, -0.7], "Cu1": [0.64, -0.64], "Ni": [1.62, -1.62], "Ir": [0.92, -0.92], "O1": [0.1, -0.1], "O5": [0.19, -0.19], "O3": [0.21, -0.21], "O2": [0.21, -0.21], "O4": [0.13, -0.13], "O6": [0.2, -0.2]}, "with_spin_orbit": {"sizes_of_spin_moments_μB": {"Cu": 0.67, "Ni": 1.62, "Ir": 0.85, "O": {"from": 0.09, "to": 0.2}}}, "without_it_on_the_same_k_points": {"sizes_of_spin_moments_μB": {"Cu": 0.67, "Ni": 1.62, "Ir": 0.92, "O": {"from": 0.1, "to": 0.21}}}, "list_of_orders": [{"order": "the ground state's order (spins opposed in none of the Cu1–Ir pairs at 2.76 Å, all of the Cu2–Ni pairs at 2.78 Å, none of the Cu2–Ir pairs at 2.93 Å, none at 2.97 Å, all at 3.02 Å, none of the Ir–Ni pairs at 3.63 Å, all at 3.67 Å, all at 3.69 Å and half at 3.76 Å)", "energy_meV_per_magnetic_atom": -84}, {"order": "Cu and Ni opposed to Ir (spins opposed in all of the Cu1–Ir pairs at 2.76 Å, none of the Cu2–Ni pairs at 2.78 Å, all of the Cu2–Ir pairs at 2.93 Å, all at 2.97 Å, all at 3.02 Å, all of the Ir–Ni pairs at 3.63 Å, all at 3.67 Å, all at 3.69 Å and all at 3.76 Å)", "energy_meV_per_magnetic_atom": -73}, {"order": "spins opposed in all of the Cu1–Ir pairs at 2.76 Å, all of the Cu2–Ni pairs at 2.78 Å, none of the Cu2–Ir pairs at 2.93 Å, none at 2.97 Å, none at 3.02 Å, all of the Ir–Ni pairs at 3.63 Å, all at 3.67 Å, all at 3.69 Å and all at 3.76 Å", "energy_meV_per_magnetic_atom": -72}, {"order": "Cu and Ir opposed to Ni (spins opposed in none of the Cu1–Ir pairs at 2.76 Å, all of the Cu2–Ni pairs at 2.78 Å, none of the Cu2–Ir pairs at 2.93 Å, none at 2.97 Å, none at 3.02 Å, all of the Ir–Ni pairs at 3.63 Å, all at 3.67 Å, all at 3.69 Å and all at 3.76 Å)", "energy_meV_per_magnetic_atom": -45}, {"order": "Cu opposed to Ni (spins opposed in all of the Cu1–Ir pairs at 2.76 Å, all of the Cu2–Ni pairs at 2.78 Å, all of the Cu2–Ir pairs at 2.93 Å, all at 2.97 Å, all at 3.02 Å, none of the Ir–Ni pairs at 3.63 Å, none at 3.67 Å, none at 3.69 Å and none at 3.76 Å) (0.3 μB on Ir)", "energy_meV_per_magnetic_atom": -1.9}, {"order": "parallel spins (0.4 μB on Ir)", "energy_meV_per_magnetic_atom": 0}]}, "structure": {"cell": {"a": 5.013, "b": 5.122, "c": 5.355, "alpha": 63.68, "beta": 62.19, "gamma": 61.14}, "sites": [["Cu", "1a", 0, 0, 0], ["Cu", "1a", 0.4943, 0.5117, 0.4845], ["Ni", "1a", 0.6987, 0.7095, 0.8732], ["Ir", "1a", 0.1964, 0.2046, 0.3939], ["O", "1a", 0.0864, 0.8332, 0.6733], ["O", "1a", 0.3138, 0.572, 0.1966], ["O", "1a", 0.3931, 0.1034, 0.6814], ["O", "1a", 0.5822, 0.95, 0.1698], ["O", "1a", 0.7948, 0.4421, 0.6441], ["O", "1a", 0.9411, 0.3017, 0.1676]], "relaxed_in": "r²SCAN+U (U = 3 eV on Cu and 2.4 eV on Ni)", "starting_structure": "a calculated one from the Alexandria database"}, "ground_state": {"method": "r²SCAN+U", "program": "dft", "energy_above_hull_meV_per_atom": 104}, "notes_on_the_results": {"notes": ["By their coarse meshes of k-points, the list's energies can be several meV off.", "The crystal's relaxation began in space group R3 with 10 atoms in the primitive cell, and didn't keep that symmetry.", "Spins are parallel out to 2.76 Å, and opposed in all of the Cu2–Ni pairs at 2.78 Å and in none of the Cu2–Ir pairs at 2.93 Å.", "This is the lowest state found from 47 collinear starts. The list's distances and energies, per Cu or Ni or Ir atom, are from rougher runs with fewer k-points, on one structure close to the final one. With the two compared states relaxed and with the full k-points, this state lies 3.5 meV per Cu or Ni or Ir atom below the state that parallel spins led to. Some spins of a parallel start turned over by themselves, so there is no relaxed parallel state to compare with. The list leaves out further states, from −58 up.", "The electrons with a U may settle in several states, and this is the lowest that a search found in this cell. The orbitals with a U have less symmetry than the starting structure, and the atoms were free to follow. A run that starts from free atoms' orbitals, with high parallel spins, ends instead in a metal. That lies 3 meV per atom above the lowest state that a search of the orbitals finds, with both on a starting guess that a learned potential had relaxed and DFT hadn't.", "The crystal has moments on Ir, which has no U, and in our tests on such compounds so narrow a gap in r²SCAN+U was typically a seventh of HSE06's."]}}